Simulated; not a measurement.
{"formula": "BaZrIr", "space_group": "P4/nmm", "property": "optical response and colour of a metal", "method": {"name": "r²SCAN", "program": "dft", "known_error": "In our tests on 21 metals, its reflectance near 633 nm missed the measured one by 4 percentage points in the median, but by 19 to 28 in copper, TiN and AuAl₂, and in an earlier test by 38 in VN."}, "notes": ["The spectrum is that of independent particles, without local fields or spin–orbit coupling. The free electrons' damping isn't calculated, but taken as 0.1 eV. The transitions between bands are smeared by 0.1 eV, and their lifetimes, which would smooth peaks and dips, are left out.", "A reflectance is a flat surface's at normal incidence, and the colour is that of its mirror reflection in daylight. They and ε are means over polarisations. The film is free-standing and has that mean ε, and the sunlight is AM1.5G. The sphere is far smaller than the wavelength, and a value for a range is a mean over photon energy. The dip is the lowest clear local minimum from 390 to 750 nm, and its place is only rough.", "The lowest plasmon is taken as the first energy at which ε₁ rises through zero with an ε₂ under 2, or under 5 if that zero is sharp. The strongest peak of energy loss can lie far higher. Over 8 eV ε₁ often grazes zero, so the plasmon can be many eV wide, and another zero could have counted. Its energy hasn't been tested against measurement."], "values": {"unscreened_plasma_energy_of_free_electrons_eV": 2.96, "least_unscreened_plasma_energy_over_polarisations_eV": 2.46, "polarisation_of_plasmon_and_onset": "across c", "lowest_plasmon_eV": 11.2, "interband_onset_eV": null, "reflectance_percent": {"450 nm": 42, "550 nm": 40, "633 nm": 35, "650 nm": 35}, "permittivity_at_633_nm": {"ε1": 4.4, "ε2": 9.1}, "dip_in_reflectance": {"wavelength_nm": 630, "reflectance_percent": 35}, "interband_ε2": {"0.5 eV": 22, "0.75 eV": 19, "1 eV": 21, "1.25 eV": 21, "1.5 eV": 19, "2 eV": 9.1, "3 eV": 11, "5 eV": 8.6}, "colour_CIELAB": {"L*": 69, "a*": -6, "b*": -3, "C*": 7}, "sunlight_absorbed_by_an_opaque_piece_percent": 53, "daylight_through_a_10_nm_film_percent": 36, "width_of_hyperbolic_range_eV": 0.0, "absorption_of_a_small_sphere_in_water_um2_per_um3": {"400 to 700 nm": 15, "700 to 1350 nm": 7.9}, "mean_interband_ε2_from_800_to_2500_nm": 20}, "structure": {"origin_choice": 2, "cell": {"a": 4.685, "c": 7.761}, "sites": [["Ba", "2c", 0.25, 0.25, 0.3593], ["Zr", "2a", 0.75, 0.25, 0], ["Ir", "2c", 0.25, 0.25, 0.8307]], "relaxed_in": "r²SCAN", "starting_structure": "a calculated one from the Alexandria database"}, "ground_state": {"method": "r²SCAN", "program": "dft", "energy_above_hull_meV_per_atom": 89, "magnetic_order": "none"}, "notes_on_the_results": {"notes": ["The free electrons' plasma energy is 2.96 eV (3.2 across c and 2.5 along c). The plasmon is given for light polarised across c, where the crystal conducts best. That polarisation's ε₁ first rises through zero at 0.89 eV, but with an ε₂ of 22 that is too damped to count as a plasmon. The lowest zero that is sharp, or has little loss, is the plasmon at 11.20 eV.", "Up to 8 eV, the mean ε₂ of the transitions between bands has local peaks of 14 at 2.4 eV, 14 at 3.2 eV and 15 at 4.2 eV. For light polarised across c, the ε₂ of the transitions between bands is already over 1 at 0.3 eV, the lowest energy that is looked at, so no onset is given. A clear window, in which it stays under 1 just above the plasmon, is looked for only where the plasmon lies under 5 eV.", "At 633 nm, depending on the polarisation, it reflects 32% across c and 41% along c, a contrast of 10 points by the unrounded values.", "Between 0.5 and 5 eV, a small sphere of it in water absorbs with its most prominent peak at 3.66 eV, where its cross-section for each volume is 33 μm² per μm³ and ε is 0.32 + 10i for the polarisation that absorbs most. By 5 eV that cross-section has risen further, to 61. The sphere's plasmon needs ε₁ near −3.5 and a small ε₂.", "From 2.50 eV to 2.89 eV, ε₁ is negative for one polarisation and positive for another, and that is the widest of several such stretches. But to count as hyperbolic it has to be larger in size than ε₂ in both, and no such range is 0.05 eV wide. Within that stretch it comes nearest at 2.80 eV, where ε is 5.5 + 12i across c and −1.1 + 9.2i along c."]}, "run_times": {"this_property": ["r²SCAN single point with independent-particle optics (6 atoms, 384 k-points, 192-point k-mesh for the optics, 117 bands, k·p interpolation between the k-points): 62 s on 4 vCPUs (Intel Xeon)."]}}